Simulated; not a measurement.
{"formula": "CaCoF4", "space_group": "I4_1/a", "property": "band gap", "method": {"name": "HSE06, without phonons or spin–orbit coupling", "program": "dft", "known_error": "In our tests on 44 magnetic insulators of 3d metals, HSE06 missed the measured gap, mostly an edge of absorption, by 0.7 eV on average, and was usually too wide."}, "notes": ["Excitations within a partly filled d shell can absorb light far below this gap.", "Coordinates of k are in the reciprocal axes of the conventional cell.", "The remaining notes are on the crystal's structure and ground state.", "r²SCAN+U can choose the wrong magnetic order, or give one to a crystal that really has none."], "structure": {"origin_choice": 2, "cell": {"a": 5.26, "c": 10.854}, "sites": [["Ca", "4a", 0, 0.25, 0.125], ["Co", "4b", 0, 0.25, 0.625], ["F", "16f", 0.1942, 0.001, 0.2787]], "relaxed_in": "r²SCAN+U (U = 2.3 eV on Co)", "starting_structure": "a calculated one from the Alexandria database"}, "values": {"band_gap_eV": 5.88, "gap_type": "indirect, but nearly direct", "valence_top_at": "zone-boundary point k = (0.5, 0.5, 0)", "conduction_bottom_at": "zone-boundary point k = (0.5, 0, 0.5)", "least_direct_gap_eV": 5.9, "least_direct_gap_at": "zone-boundary point k = (0.5, 0, 0.5)", "sizes_of_the_largest_moments_within_atomic_spheres_μB": {"Co": 2.61}}, "ground_state": {"method": "r²SCAN+U", "program": "dft", "energy_above_hull_meV_per_atom": 25, "band_gap_eV": 4.73, "magnetic_order": "antiferromagnetic"}, "run_times": {"this_property": ["HSE06 single point with band energies (12 atoms, 32 k-points, bands at 3 k-points, spin-polarised): 39 s on 16 vCPUs (AMD EPYC)."]}}